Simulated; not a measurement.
{"formula": "Zr", "space_group": "P6_3/mmc", "property": "the elastic constants, and the bulk, shear and Young's moduli", "method": {"name": "small strains, starting from the crystal as relaxed in PBEsol", "program": "our DFT code", "run_in": "PBEsol", "as_run": ["Our DFT code strained the relaxed crystal, in PBEsol."], "in_general": "The cell is strained slightly along each independent direction, its atoms are relaxed, and the elastic constants are read from the stresses, in the ground state's own method and magnetic order. The moduli are Hill's means for a dense polycrystal at 0 K. They say how a perfect crystal gives at first, and nothing of when it yields or breaks. Our DFT code, VASP or ABINIT gives the forces and stresses, and our own scripts fit the constants to them. Outside our DFT code they also relax the atoms, and they correct VASP's stress for its cutoff."}, "notes": ["Our DFT code strained the relaxed crystal, in PBEsol."], "structure": {"cell": {"a": 3.184, "c": 5.116}, "sites": [["Zr", "2c", "1/3", "2/3", 0.25]], "relaxed_in": "PBEsol", "starting_structure": "a measured one from the Crystallography Open Database"}, "values": {"bulk_modulus_in_GPa": 100, "shear_modulus_in_GPa": 33, "Young's_modulus_in_GPa": 88}, "notes_on_the_results": {"notes": ["Elastic constants in GPa (atoms relaxed under strains of about 2%, x along a and y in the plane of a and b): C₁₁ = 151, C₁₂ = 67.6, C₁₃ = 72.8, C₃₃ = 172, C₄₄ = 21.8.", "A polycrystal, by Hill's mean: bulk modulus 99.8 GPa, shear modulus 32.7 GPa, Young's modulus 88.4 GPa, Poisson's ratio 0.35."]}, "run_times": {"this_calculation": ["Our DFT code, PBEsol relaxation in a fixed cell for the elastic constants, 2 runs (2 atoms, 10,816 k-points, 1 step): 6 s each on 4 vCPUs (AMD EPYC).", "Our DFT code, PBEsol relaxation in a fixed cell for the elastic constants, 2 runs (2 atoms, 10,816 k-points): 13 s (3 steps) and 52 s (4 steps) on 16 vCPUs (AMD EPYC).", "Together these used 18 vCPU-minutes."]}}